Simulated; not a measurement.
{"formula": "MoPt2", "space_group": "Immm", "property": "vacancy", "of": {"defect": "Pt vacancy", "charge": 0}, "method": {"name": "r²SCAN supercell, relaxed in a fixed cell", "program": "dft", "known_error": "In 25 pure metals the vacancy's energy was 0.3 eV from the measured one on average and up to 1.1 eV off; no alloy or metallic compound was checked, and of magnetic compounds only two oxides, whose O vacancies were 0.3 and 0.9 eV too high."}, "notes": ["It is in a supercell of 48 atoms that repeats every 9.6 Å.", "In the compound the chemical potential of Pt is at most its element's, and wherever it is lower, the vacancy costs less by as much.", "The values leave out spin–orbit coupling."], "caution": "Some of these results are doubtful; see the notes after them.", "structure": {"cell": {"a": 2.761, "b": 3.952, "c": 8.308}, "sites": [["Mo", "2a", 0, 0, 0], ["Pt", "4i", 0, 0, 0.3367]], "relaxed_in": "r²SCAN", "starting_structure": "a calculated one from the Materials Project"}, "values": {"formation_energy_with_its_atom_put_in_its_element_eV": 2.25, "the_same_with_no_atom_moved_eV": 2.59, "element_as": "fcc Pt (space group Fm-3m)", "change_of_net_moment_muB": 0.0}, "ground_state": {"method": "r²SCAN", "program": "dft", "energy_above_hull_meV_per_atom": 0, "magnetic_order": "none"}, "notes_on_the_results": {"notes": ["Relaxing moves the nearest atoms: 7 Pt by 0.08 Å inwards on average; 5 Mo by 0.04 Å inwards on average.", "A learned potential (PET-OMat) gave DFT its first guess. It finds the crystal itself ready to distort, which may be its own error, so it didn't look for other minima, and one may be lower."]}, "run_times": {"this_property": ["The learned potential PET-OMat, relaxations of a supercell with a vacancy (47 atoms, 1 defect position): 22 s on 16 vCPUs (AMD EPYC).", "r²SCAN relaxation in a fixed cell, 2 runs (3×3×3 k-mesh, 5 steps): 44 s (48 atoms) and 46 s (47 atoms) on 16 vCPUs.", "r²SCAN single point, 5 runs: from 27 s (47 atoms, 3×3×3 k-mesh) to 2.5 min (47 atoms, 6×6×6 k-mesh) on 16 vCPUs (AMD EPYC), summing to 8.1 min.", "r²SCAN single point, 2 runs (3 atoms): 4 s (432 k-points) and 11 s (3,456 k-points) on 4 vCPUs (AMD EPYC).", "Together these used 2.7 vCPU-hours.", "Its runs, timed or not, include those on the perfect crystal, but not any shared ones behind its element's energy."]}}